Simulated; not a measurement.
{"formula": "K2Ce(NO3)6", "space_group": "P2_1/c", "property": "spin–orbit splittings at the band edges", "method": {"name": "r²SCAN with spin–orbit coupling", "program": "dft", "known_error": "In our tests on 11 semiconductors with no atom heavier than tellurium, r²SCAN's split-off energies were typically 5% under the measured ones (in Carrier and Wei, arXiv:cond-mat/0403409), while its gaps are usually too narrow, and its spin splittings have had only one test against measurement (Sakano et al., arXiv:1205.3005)."}, "notes": ["The bands, and so the gap, were made self-consistent with spin–orbit coupling, with no atom moved.", "The crystal has an inversion, which with time reversal keeps every level twofold, so no band's spins are split.", "Coordinates of k are in the reciprocal axes of the conventional cell.", "The remaining notes are on the crystal's structure and ground state.", "The gap in r²SCAN is typically 20 to 30% too narrow, by our tests."], "structure": {"cell": {"a": 8.348, "b": 6.717, "c": 14.871, "beta": 122.29}, "sites": [["K", "4e", 0.3882, 0.2174, 0.3407], ["Ce", "2a", 0, 0, 0], ["N", "4e", 0.1042, 0.7163, 0.8872], ["N", "4e", 0.221, 0.7316, 0.1864], ["N", "4e", 0.3319, 0.2442, 0.0479], ["O", "4e", 0.0171, 0.1449, 0.1604], ["O", "4e", 0.0453, 0.715, 0.122], ["O", "4e", 0.1493, 0.6054, 0.8406], ["O", "4e", 0.1729, 0.7044, 0.9865], ["O", "4e", 0.2418, 0.224, 0.5928], ["O", "4e", 0.2886, 0.0855, 0.9927], ["O", "4e", 0.2976, 0.6133, 0.6748], ["O", "4e", 0.3145, 0.6087, 0.2547], ["O", "4e", 0.4517, 0.1428, 0.5549]], "relaxed_in": "r²SCAN", "starting_structure": "a measured one from the Crystallography Open Database"}, "values": {"r²SCAN_gap_without_the_coupling_eV": 1.92, "r²SCAN_gap_with_the_coupling_eV": 1.8, "valence_top_at": "near k = (0, 0.33, 0)", "conduction_bottom_at": "zone-boundary point k = (0.5, 0, 0)", "valence_spin_splitting_meV": 0, "valence_spin_splitting_coefficient_α_eV_Å": 0, "conduction_spin_splitting_meV": 0, "conduction_spin_splitting_coefficient_α_eV_Å": 0}, "ground_state": {"method": "r²SCAN", "program": "dft", "energy_above_hull_meV_per_atom": 0, "magnetic_order": "none"}, "notes_on_the_results": {"notes": ["Without the coupling, neither edge is a threefold level that lies clear of the other bands, so no split-off energy is given."]}, "run_times": {"this_property": ["r²SCAN+SOC single point with band energies (54 atoms, 18 k-points, with a search for the band edges over many further k-points): 43 s on 16 vCPUs (AMD EPYC)."]}}